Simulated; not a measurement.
{"formula": "TmNiGa4", "space_group": "Cmcm", "property": "optical response and colour of a metal", "method": {"name": "r²SCAN", "program": "our DFT code", "known_error": "In our tests on 21 metals, its reflectance near 633 nm missed the measured one by 4 percentage points in the median, but by 19 to 28 in copper, TiN and AuAl₂, and in an earlier test by 38 in VN."}, "notes": ["The spectrum is that of independent particles, without local fields or spin–orbit coupling. The free electrons' damping isn't calculated, but taken as 0.1 eV. The transitions between bands are smeared by 0.1 eV, and their lifetimes, which would smooth peaks and dips, are left out.", "A reflectance is a flat surface's at normal incidence, and the colour is that of its mirror reflection in daylight. They and ε are means over polarisations. The film is free-standing and has that mean ε, and the sunlight is AM1.5G. The sphere is far smaller than the wavelength, and a value for a range is a mean over photon energy.", "The 4f electrons of Tm are held in the core, so every transition from or to them is missing.", "The lowest plasmon is taken as the first energy at which ε₁ rises through zero with an ε₂ under 2, or under 5 if that zero is sharp. The strongest peak of energy loss can lie far higher. Over 8 eV ε₁ often grazes zero, so the plasmon can be many eV wide, and another zero could have counted. Its energy hasn't been tested against measurement.", "The remaining notes are on the crystal's structure and ground state.", "Tm is calculated as trivalent, with its 4f electrons held in the core, so their moment and levels are left out. Its PAW file is pslibrary's, regenerated with an added f projector that was set by agreement with VASP."], "structure": {"cell": {"a": 4.026, "b": 14.965, "c": 6.541}, "sites": [["Tm", "4c", 0, 0.3788, 0.25], ["Ni", "4c", 0, 0.7248, 0.25], ["Ga", "4a", 0, 0, 0], ["Ga", "4c", 0, 0.5695, 0.25], ["Ga", "8f", 0, 0.1848, 0.0516]], "relaxed_in": "r²SCAN", "starting_structure": "a calculated one from the Materials Project"}, "values": {"unscreened_plasma_energy_of_free_electrons_eV": 4.9, "least_unscreened_plasma_energy_over_polarisations_eV": 3.68, "polarisation_of_plasmon_and_onset": "along a", "lowest_plasmon_eV": 14.77, "interband_onset_eV": null, "reflectance_percent": {"450 nm": 61, "550 nm": 61, "633 nm": 62, "650 nm": 62}, "permittivity_at_633_nm": {"ε1": -3.2, "ε2": 29}, "interband_ε2": {"0.5 eV": 68, "0.75 eV": 55, "1 eV": 38, "1.25 eV": 33, "1.5 eV": 33, "2 eV": 28, "3 eV": 18, "5 eV": 7.9}, "plasmonic_quality_−ε1/ε2_at_633_nm": 0.11, "colour_CIELAB": {"L*": 82, "a*": 0, "b*": 0, "C*": 1}, "sunlight_absorbed_by_an_opaque_piece_percent": 35, "daylight_through_a_10_nm_film_percent": 16, "width_of_hyperbolic_range_eV": 0.0, "absorption_of_a_small_sphere_in_water_um2_per_um3": {"400 to 700 nm": 11, "700 to 1350 nm": 3.9}, "mean_interband_ε2_from_800_to_2500_nm": 43}, "ground_state": {"method": "r²SCAN", "program": "our DFT code", "energy_above_hull_meV_per_atom": 0, "magnetic_order_without_4f_moments": "none"}, "notes_on_the_results": {"notes": ["The free electrons' plasma energy is 4.90 eV (5.8 along a, 3.7 along b and 5.0 along c). The plasmon is given for light polarised along a, where the crystal conducts best. With the transitions between bands, the lowest plasmon lies at 14.77 eV, where that polarisation's ε₁ rises through zero and ε₂, with the free electrons' part, is 0.31.", "For light polarised along a, the ε₂ of the transitions between bands is already over 1 at 0.3 eV, the lowest energy that is looked at, so no onset is given. A clear window, in which it stays under 1 just above the plasmon, is looked for only where the plasmon lies under 5 eV.", "At 633 nm, by axis, ε is −5.1 + 21i along a, 1.2 + 37i along b and −5.7 + 28i along c. Depending on the polarisation, it reflects 59% along a, 63% along b and 63% along c, a contrast of 3 points by the unrounded values.", "The absorption of a small sphere of it in water has no strong, clear peak between 0.5 and 5 eV, but rises to 64 μm² per μm³ by 5 eV. The sphere's plasmon needs ε₁ near −3.5 and a small ε₂.", "From 0.55 eV to 2.04 eV, ε₁ is negative for one polarisation and positive for another. But to count as hyperbolic it has to be larger in size than ε₂ in both, and no such range is 0.05 eV wide. Within that stretch it comes nearest at 1.20 eV, where ε is −16 + 29i along a, 11 + 41i along b and −7.7 + 36i along c."]}, "run_times": {"this_property": ["Our DFT code, r²SCAN single point with independent-particle optics (12 atoms, 360 k-points, 79 empty bands): 57 min on 4 vCPUs (AMD EPYC)."]}}